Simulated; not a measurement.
{"formula": "Ca2MgNi4As3", "space_group": "P-4m2", "property": "optical response and colour of a metal", "method": {"name": "r²SCAN", "program": "dft", "known_error": "In our tests on 21 metals, its reflectance near 633 nm missed the measured one by 4 percentage points in the median, but by 19 to 28 in copper, TiN and AuAl₂, and in an earlier test by 38 in VN."}, "notes": ["The spectrum is that of independent particles, without local fields or spin–orbit coupling. The free electrons' damping isn't calculated, but taken as 0.1 eV. The transitions between bands are smeared by 0.1 eV, and their lifetimes, which would smooth peaks and dips, are left out.", "A reflectance is a flat surface's at normal incidence, and the colour is that of its mirror reflection in daylight. They and ε are means over polarisations. The film is free-standing and has that mean ε, and the sunlight is AM1.5G. The sphere is far smaller than the wavelength, and a value for a range is a mean over photon energy.", "The lowest plasmon is taken as the first energy at which ε₁ rises through zero with an ε₂ under 2, or under 5 if that zero is sharp. The strongest peak of energy loss can lie far higher. Over 8 eV ε₁ often grazes zero, so the plasmon can be many eV wide, and another zero could have counted. Its energy hasn't been tested against measurement."], "values": {"unscreened_plasma_energy_of_free_electrons_eV": 3.85, "polarisation_of_plasmon_and_onset": "none, as they are those of the mean ε", "lowest_plasmon_eV": 15.7, "interband_onset_eV": null, "reflectance_percent": {"450 nm": 37, "550 nm": 48, "633 nm": 55, "650 nm": 56}, "permittivity_at_633_nm": {"ε1": -3.8, "ε2": 12}, "interband_ε2": {"0.5 eV": 57, "0.75 eV": 28, "1 eV": 22, "1.25 eV": 16, "1.5 eV": 16, "2 eV": 11, "3 eV": 6.8, "5 eV": 6.7}, "plasmonic_quality_−ε1/ε2_at_633_nm": 0.31, "colour_CIELAB": {"L*": 75, "a*": 2, "b*": 13, "C*": 13}, "sunlight_absorbed_by_an_opaque_piece_percent": 45, "daylight_through_a_10_nm_film_percent": 41, "width_of_hyperbolic_range_eV": 0.0, "absorption_of_a_small_sphere_in_water_um2_per_um3": {"400 to 700 nm": 26, "700 to 1350 nm": 7.4}, "mean_interband_ε2_from_800_to_2500_nm": 25}, "structure": {"cell": {"a": 4.024, "c": 10.045}, "sites": [["Ca", "2g", 0, 0.5, 0.2615], ["Mg", "1a", 0, 0, 0], ["Ni", "1c", 0.5, 0.5, 0.5], ["Ni", "1d", 0, 0, 0.5], ["Ni", "2g", 0, 0.5, 0.8572], ["As", "1b", 0.5, 0.5, 0], ["As", "2g", 0, 0.5, 0.6286]], "relaxed_in": "r²SCAN", "starting_structure": "a calculated one from the Alexandria database"}, "ground_state": {"method": "r²SCAN", "program": "dft", "energy_above_hull_meV_per_atom": 94, "magnetic_order": "none"}, "notes_on_the_results": {"notes": ["The free electrons' plasma energy is 3.85 eV (3.9 across c and 3.8 along c). The mean ε₁ first rises through zero at 2.55 eV, but with an ε₂ of 7.7 that is too damped to count as a plasmon. The lowest zero that is sharp, or has little loss, is the plasmon at 15.70 eV.", "Up to 8 eV, the mean ε₂ of the transitions between bands has a local peak of 8.4 at 6.6 eV. It is already over 1 at 0.3 eV, the lowest energy that is looked at, so no onset is given. A clear window, in which it stays under 1 just above the plasmon, is looked for only where the plasmon lies under 5 eV.", "At 633 nm, by axis, ε is −1.5 + 14i across c and −8.3 + 8.7i along c. Depending on the polarisation, it reflects 50% across c and 65% along c, a contrast of 15 points.", "Between 0.5 and 5 eV, a small sphere of it in water absorbs with its most prominent peak at 2.52 eV, where its cross-section for each volume is 35 μm² per μm³ and ε is −2.4 + 4.6i for the polarisation that absorbs most. By 5 eV that cross-section has risen further, to 52. The sphere's plasmon needs ε₁ near −3.5 and a small ε₂.", "From 1.33 eV to 1.81 eV, ε₁ is negative for one polarisation and positive for another, and that is the widest of several such stretches. But to count as hyperbolic it has to be larger in size than ε₂ in both, and no such range is 0.05 eV wide. Within that stretch it comes nearest at 1.48 eV, where ε is 4.1 + 14i across c and −18 + 20i along c."]}, "run_times": {"this_property": ["r²SCAN single point with independent-particle optics (10 atoms, 384 k-points, 192-point k-mesh for the optics, 155 bands, k·p interpolation between the k-points): 95 s on 4 vCPUs (AMD EPYC)."]}}